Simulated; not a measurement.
{"material": "amorphous SiO₂/largely crystalline HfO₂ with an oxide layer of 50% Mg and 50% Rb", "family": "dipole layers between amorphous silica and largely crystalline hafnia", "design": {"dopant": "Rb", "codopant": "Mg", "share": 50}, "added_cations_1e14_per_cm2": {"Mg": 3.63, "Rb": 3.63}, "method": "Learned potentials made this structure. NEP89 quenched the two films, and PET-MAD relaxed them, and then, with every mass set to 25 u, melted the middle of the stack at 5000 K, held it at 3200 K for 4.5 ps, cooled it to 1400 K in 9 ps and then to 100 K, and relaxed it. r²SCAN at 500 eV (PAW, Γ point, dipole correction) then relaxed it for up to 12 steps, towards 0.12 eV/Å. Atoms tagged 0 stayed where the potentials put them, and those tagged 2 moved as one body. The undoped stacks' and crystalline oxides' values were calculated beforehand in the DFT code, with the same PAW files. A threshold shift is the vacuum step of a blank, which is the same stack with a layer of HfO₂, less this stack's.", "check_against_measurements": "This method missed its check: for six elements, differences between mean shifts were 0.32 V off, where 0.25 was allowed and predicting no change gives 0.44. That supports a large change's direction, and not its size. The other quantities are unchecked. No measured shift was compared for Rb.", "limits": "There is no silicon channel, gate metal or fixed charge, and the layer was put at the interface by hand. The potentials have no explicit long-range electrostatics. PET-MAD's energies favour large dipoles more than r²SCAN's do, so it probably exaggerates differences between layers. The slab's free faces can set its gap. The melt's height is fixed by an assumed volume for each oxide, which the added thickness mostly repeats.", "note": "This is one small glass. Its step scatters from glass to glass by 0.6 to 1.2 V, depending on the layer, so only the mean of many is a prediction. A state's shares are as the DFT code divides it among the atoms, and another division would give other shares.", "zero_of_the_shifts": "The blank only adds HfO₂ to HfO₂, which should shift nothing, yet its vacuum step lies 0.26 ± 0.05 V from that of the stack with no layer, for an unknown cause. So the zero of these shifts is unsure by about that much, and those from the blank were mostly more negative than the measured ones.", "threshold_shift_of_all_cells_V": {"mean": -1.329, "standard_error": 0.092, "cells": 126, "mean_from_the_stack_with_no_layer": -1.071}, "r2SCAN": {"vacuum_step_hafnia_less_silica_eV": 1.628, "slab_gap_eV": 2.53, "highest_filled_state_shares": {"Si": 0.0, "O": 0.94, "Hf": 0.06, "Mg": 0.0, "Rb": 0.0}, "lowest_empty_state_shares": {"Si": 0.31, "O": 0.66, "Hf": 0.0, "Mg": 0.01, "Rb": 0.02}, "threshold_shift_V": -2.869, "largest_force_left_eV_per_angstrom": 0.077, "dopants": {"Mg": {"effective_coordination_number": 3.54, "oxygen_bond_angstrom": 1.995, "share_of_its_oxygens_on_Si": 0.46, "share_of_its_oxygens_on_Hf": 0.54}, "Rb": {"effective_coordination_number": 5.44, "oxygen_bond_angstrom": 2.883, "share_of_its_oxygens_on_Si": 0.7, "share_of_its_oxygens_on_Hf": 0.3}}, "Si_O_Si_bridges": 44, "oxygens_on_one_Si": 8, "O_O_bonds": 0}, "structure_from_the_learned_potentials": {"cell_angstrom": [10.5, 10.5, 29.0], "elements": "Si Si O O O O Si Si O Si Si Si O O Si O O O O O Si Si Si O Si Si O O Si Si O Si O O O O O Si Si O O O O O O O O O O O Si O Si O O O Si O O O Si O O O O O O O O Si Si O O O O O Hf Hf Hf O O O Hf O O O O O Hf O Hf O Hf O O O O Hf O O Hf O Hf Hf Hf O O Hf Hf O Hf O O O O O Hf O O O O O Hf Hf Hf O Hf O Hf O O O O O O Hf O O O O O Hf O Hf Mg Rb O O Rb O O Rb Rb O Mg Mg Mg O", "tags": "11101110100010000010101010011111000100001110011001001010010111100110010111211111121212222121212112221222111211222212111221212112221111222222112111111111111111", "positions_angstrom": [[2.396, 10.284, 12.72], [8.192, 0.998, 9.376], [2.044, 5.786, 9.784], [2.651, 1.291, 7.368], [0.856, 10.111, 13.032], [9.088, 2.066, 15.028], [4.232, 7.852, 12.377], [8.625, 1.405, 6.259], [8.044, 6.769, 12.543], [2.862, 2.906, 7.299], [1.826, 6.92, 8.652], [10.411, 3.842, 6.209], [3.722, 6.378, 12.832], [6.499, 3.457, 7.532], [7.624, 4.631, 7.576], [4.256, 3.054, 6.378], [7.015, 5.874, 6.753], [8.949, 10.359, 5.836], [8.248, 9.308, 12.822], [7.37, 8.236, 5.711], [10.421, 2.675, 14.427], [3.783, 0.12, 7.406], [2.674, 4.334, 10.153], [3.461, 9.398, 6.375], [7.388, 8.163, 12.041], [7.291, 8.768, 8.917], [8.755, 1.414, 7.902], [9.554, 3.357, 10.302], [10.491, 3.591, 11.58], [7.983, 3.75, 10.231], [10.419, 4.201, 15.015], [3.927, 4.718, 12.914], [2.096, 7.242, 5.506], [6.136, 8.044, 8.027], [7.091, 1.838, 5.773], [2.67, 3.767, 13.46], [9.135, 4.276, 7.122], [0.604, 6.722, 5.993], [6.324, 7.329, 6.563], [3.176, 3.6, 8.758], [3.329, 8.973, 13.181], [3.179, 1.106, 13.31], [7.293, 2.318, 9.892], [7.843, 4.937, 9.14], [9.776, 2.42, 5.627], [7.455, 8.142, 10.411], [1.65, 8.344, 9.457], [1.421, 3.504, 6.792], [3.222, 7.095, 7.829], [10.334, 2.442, 12.739], [3.409, 7.758, 6.35], [8.639, 8.682, 7.958], [8.27, 5.18, 12.741], [4.869, 7.239, 5.842], [3.887, 8.086, 10.79], [10.0, 7.893, 5.728], [8.78, 8.806, 6.309], [2.579, 10.33, 11.078], [7.026, 10.352, 9.165], [7.43, 4.311, 11.636], [2.769, 2.37, 14.34], [5.128, 4.313, 13.839], [1.477, 3.589, 10.954], [5.224, 0.85, 7.182], [3.758, 9.966, 8.867], [9.88, 4.944, 12.284], [3.9, 4.376, 11.236], [0.204, 5.249, 5.372], [0.657, 6.54, 7.61], [2.955, 9.17, 10.012], [5.748, 2.313, 6.66], [9.234, 0.537, 10.459], [10.241, 7.55, 14.782], [4.166, 4.543, 17.414], [7.936, 2.495, 23.622], [7.907, 4.718, 14.194], [0.276, 6.13, 15.944], [7.599, 6.259, 18.438], [4.76, 7.852, 19.395], [3.726, 9.625, 19.53], [8.754, 8.155, 18.666], [2.686, 6.0, 23.616], [10.475, 7.568, 19.471], [10.378, 2.498, 23.565], [1.288, 1.951, 14.833], [7.938, 5.994, 23.617], [2.679, 9.499, 23.62], [10.332, 7.75, 21.608], [9.082, 7.747, 23.195], [9.174, 5.808, 19.563], [6.496, 9.495, 22.095], [0.794, 2.518, 20.005], [9.083, 0.744, 23.197], [9.156, 3.287, 17.967], [7.609, 4.242, 21.805], [3.819, 5.93, 19.585], [1.32, 1.07, 17.785], [3.83, 0.746, 23.195], [5.082, 0.745, 21.61], [7.611, 0.742, 21.809], [4.982, 4.304, 19.376], [5.082, 7.744, 21.608], [3.83, 7.748, 23.192], [3.832, 4.247, 23.196], [0.149, 0.756, 19.244], [6.29, 9.53, 19.949], [0.752, 7.119, 17.659], [1.246, 6.0, 22.089], [7.368, 2.309, 18.263], [6.28, 7.774, 17.956], [6.496, 5.994, 22.094], [7.61, 7.746, 21.807], [5.082, 4.245, 21.612], [10.333, 0.746, 21.609], [3.621, 7.709, 17.751], [10.379, 5.999, 23.562], [7.409, 9.528, 18.038], [6.353, 2.451, 19.976], [1.16, 5.95, 19.982], [2.36, 7.75, 21.801], [2.361, 0.749, 21.803], [2.214, 6.033, 15.76], [6.495, 2.492, 22.095], [8.451, 3.88, 15.938], [1.243, 9.499, 22.09], [8.754, 5.741, 16.714], [4.826, 0.695, 19.558], [10.374, 9.499, 23.564], [1.247, 2.498, 22.092], [2.685, 2.499, 23.621], [1.338, 4.309, 17.839], [6.068, 0.688, 17.891], [6.775, 2.854, 16.303], [6.733, 4.381, 18.275], [5.121, 9.495, 23.562], [9.083, 4.243, 23.192], [5.127, 2.495, 23.569], [5.128, 5.999, 23.568], [7.931, 9.495, 23.628], [2.361, 4.248, 21.805], [6.293, 6.11, 20.008], [0.032, 4.279, 19.339], [10.333, 4.244, 21.606], [2.725, 5.978, 17.743], [8.733, 8.67, 14.752], [0.811, 7.263, 12.352], [5.816, 8.172, 12.558], [0.756, 9.429, 19.862], [5.969, 0.562, 14.952], [7.773, 9.481, 16.125], [8.679, 0.67, 18.652], [4.832, 1.668, 10.778], [2.099, 9.384, 16.331], [3.899, 2.473, 19.099], [5.048, 3.817, 15.802], [9.682, 0.221, 12.252], [2.529, 2.653, 17.611], [3.665, 2.397, 15.655]]}, "structure_after_r2SCAN": {"cell_angstrom": [10.5, 10.5, 29.0], "elements": "Si Si O O O O Si Si O Si Si Si O O Si O O O O O Si Si Si O Si Si O O Si Si O Si O O O O O Si Si O O O O O O O O O O O Si O Si O O O Si O O O Si O O O O O O O O Si Si O O O O O Hf Hf Hf O O O Hf O O O O O Hf O Hf O Hf O O O O Hf O O Hf O Hf Hf Hf O O Hf Hf O Hf O O O O O Hf O O O O O Hf Hf Hf O Hf O Hf O O O O O O Hf O O O O O Hf O Hf Mg Rb O O Rb O O Rb Rb O Mg Mg Mg O", "tags": "11101110100010000010101010011111000100001110011001001010010111100110010111211111121212222121212112221222111211222212111221212112221111222222112111111111111111", "positions_angstrom": [[2.392, 10.245, 12.685], [8.197, 0.992, 9.381], [2.043, 5.781, 9.766], [2.651, 1.291, 7.368], [0.862, 10.04, 13.007], [9.131, 1.871, 14.84], [4.249, 7.823, 12.342], [8.625, 1.405, 6.259], [8.053, 6.712, 12.478], [2.862, 2.906, 7.299], [1.826, 6.92, 8.652], [10.411, 3.842, 6.209], [3.755, 6.354, 12.796], [6.499, 3.457, 7.532], [7.624, 4.631, 7.576], [4.256, 3.054, 6.378], [7.015, 5.874, 6.753], [8.949, 10.359, 5.836], [8.287, 9.253, 12.751], [7.37, 8.236, 5.711], [10.473, 2.521, 14.317], [3.783, 0.12, 7.406], [2.689, 4.335, 10.15], [3.461, 9.398, 6.375], [7.408, 8.113, 12.007], [7.291, 8.768, 8.917], [8.755, 1.414, 7.902], [9.572, 3.337, 10.23], [10.508, 3.545, 11.521], [8.003, 3.73, 10.211], [10.437, 4.038, 14.879], [3.945, 4.694, 12.905], [2.096, 7.242, 5.506], [6.136, 8.044, 8.027], [7.091, 1.838, 5.773], [2.695, 3.711, 13.393], [9.135, 4.276, 7.122], [0.604, 6.722, 5.993], [6.324, 7.329, 6.563], [3.176, 3.6, 8.758], [3.346, 8.948, 13.128], [3.212, 1.068, 13.192], [7.293, 2.31, 9.864], [7.843, 4.937, 9.14], [9.776, 2.42, 5.627], [7.454, 8.101, 10.373], [1.64, 8.352, 9.418], [1.421, 3.504, 6.792], [3.222, 7.095, 7.829], [10.392, 2.349, 12.621], [3.409, 7.758, 6.35], [8.639, 8.682, 7.958], [8.3, 5.131, 12.713], [4.869, 7.239, 5.842], [3.887, 8.065, 10.752], [10.0, 7.893, 5.728], [8.78, 8.806, 6.309], [2.546, 10.309, 11.041], [7.026, 10.352, 9.165], [7.45, 4.26, 11.613], [2.821, 2.304, 14.26], [5.161, 4.261, 13.788], [1.489, 3.562, 10.893], [5.224, 0.85, 7.182], [3.758, 9.966, 8.867], [9.9, 4.889, 12.232], [3.917, 4.379, 11.208], [0.204, 5.249, 5.372], [0.657, 6.54, 7.61], [2.951, 9.157, 10.0], [5.748, 2.313, 6.66], [9.237, 0.519, 10.451], [10.3, 7.363, 14.608], [4.079, 4.306, 17.339], [7.997, 2.305, 23.418], [7.914, 4.661, 14.145], [0.351, 5.959, 15.807], [7.644, 6.08, 18.25], [4.823, 7.656, 19.216], [3.766, 9.428, 19.31], [8.793, 7.974, 18.452], [2.747, 5.81, 23.412], [10.49, 7.401, 19.296], [10.438, 2.308, 23.361], [1.351, 1.836, 14.734], [7.999, 5.804, 23.413], [2.74, 9.309, 23.416], [10.392, 7.561, 21.404], [9.143, 7.557, 22.991], [9.204, 5.645, 19.404], [6.556, 9.305, 21.891], [0.833, 2.344, 19.797], [9.144, 0.554, 22.993], [9.157, 3.096, 17.805], [7.669, 4.052, 21.602], [3.87, 5.749, 19.468], [1.367, 0.899, 17.62], [3.89, 0.556, 22.991], [5.142, 0.555, 21.406], [7.672, 0.553, 21.605], [5.033, 4.12, 19.21], [5.143, 7.554, 21.404], [3.89, 7.558, 22.988], [3.893, 4.057, 22.993], [0.177, 0.582, 19.063], [6.334, 9.337, 19.739], [0.796, 6.992, 17.484], [1.307, 5.81, 21.885], [7.376, 2.082, 18.054], [6.322, 7.575, 17.757], [6.557, 5.804, 21.89], [7.67, 7.556, 21.603], [5.142, 4.055, 21.408], [10.394, 0.556, 21.405], [3.672, 7.476, 17.587], [10.439, 5.809, 23.358], [7.44, 9.334, 17.861], [6.414, 2.299, 19.761], [1.224, 5.765, 19.725], [2.42, 7.56, 21.597], [2.422, 0.559, 21.6], [2.269, 5.825, 15.646], [6.556, 2.302, 21.891], [8.498, 3.709, 15.836], [1.304, 9.31, 21.886], [8.834, 5.561, 16.58], [4.851, 0.496, 19.38], [10.434, 9.31, 23.361], [1.307, 2.308, 21.888], [2.745, 2.309, 23.417], [1.269, 4.14, 17.621], [6.08, 0.492, 17.692], [6.834, 2.636, 16.081], [6.709, 4.221, 17.962], [5.181, 9.305, 23.359], [9.144, 4.053, 22.989], [5.187, 2.305, 23.365], [5.189, 5.809, 23.364], [7.992, 9.305, 23.424], [2.421, 4.058, 21.602], [6.35, 5.895, 19.801], [0.028, 4.094, 19.169], [10.393, 4.054, 21.403], [2.694, 5.8, 17.721], [8.844, 8.541, 14.644], [0.856, 7.223, 12.26], [5.833, 8.154, 12.499], [0.785, 9.254, 19.646], [5.948, 0.379, 14.821], [7.779, 9.314, 15.942], [8.708, 0.48, 18.443], [4.888, 1.658, 10.942], [2.199, 9.217, 16.268], [3.919, 2.272, 19.0], [5.112, 3.706, 15.764], [9.692, 0.206, 12.262], [2.545, 2.523, 17.529], [3.757, 2.272, 15.53]]}, "run_times": ["melt and quench of 2 cells with the learned potential PET-MAD, 64 runs (158 atoms): 4,064 to 5,571 s each on 4 vCPUs (AMD EPYC).", "r²SCAN relaxation, 126 runs (158 atoms): 115 to 1,168 s each on 16 vCPUs (AMD EPYC, Intel Xeon).", "HSE06 single point, 4 runs (158 atoms): 514 to 966 s each on 16 vCPUs (AMD EPYC, Intel Xeon)."]}